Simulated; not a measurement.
{"material": "amorphous B₄₂Si₄₀Al₁₁Zn₇ oxide", "nominal_atomic_percent": {"Al": 4.13, "B": 15.76, "O": 62.48, "Si": 15.01, "Zn": 2.63}, "how_its_cells_were_made": "The learned potential PET-MAD-S 1.6 cooled 6 melts of about 100 atoms (starting temperature 3800 to 4300 K) at 110 to 120 K/ps, with its pressure corrected to DFT's, to 45% of their starting temperature, and then to 300 K in a few ps. VASP, in r²SCAN+rVV10 without spin, then relaxed each glass's atoms and volume at 0 K. Springs kept the hot anions from pairing. So fast a quench leaves more disorder than a real glass has, and the composition may really crystallise or unmix.", "cell": "Number 6 of 6. One cell's values scatter about the glass's.", "atoms_in_the_cell": {"Al": 4, "B": 16, "O": 63, "Si": 15, "Zn": 3}, "structure": {"method": "A learned potential's quench, last relaxed in r²SCAN+rVV10 by our DFT code.", "cubic_cell_side_angstrom": 10.937, "positions_angstrom": {"Al": [[8.53, 4.02, 1.09], [5.92, 4.24, 2.78], [3.6, 0.79, 10.43], [7.24, 8.16, 3.22]], "B": [[2.65, 5.04, 9.79], [5.22, 8.02, 1.28], [2.53, 9.51, 8.96], [10.04, 3.15, 3.13], [6.93, 5.98, 4.19], [8.44, 5.44, 7.41], [4.74, 7.12, 4.85], [6.95, 1.81, 1.97], [0.34, 9.29, 9.97], [8.75, 1.25, 0.17], [10.31, 0.71, 9.58], [2.29, 3.11, 0.31], [0.47, 5.69, 5.36], [4.85, 6.24, 10.51], [1.3, 4.9, 7.52], [8.31, 7.83, 6.86]], "O": [[1.21, 5.83, 6.5], [7.21, 4.89, 1.79], [6.61, 3.27, 9.72], [6.98, 7.79, 6.54], [8.87, 2.74, 3.74], [0.35, 10.83, 10.12], [5.9, 6.97, 4.04], [4.15, 10.88, 3.67], [9.26, 0.23, 3.97], [9.95, 2.07, 5.97], [10.76, 8.93, 0.43], [3.94, 5.51, 9.86], [6.19, 5.89, 10.35], [2.17, 2.75, 1.64], [2.09, 4.48, 3.67], [10.9, 8.43, 2.97], [2.03, 5.23, 8.6], [3.79, 6.17, 4.83], [9.37, 0.37, 1.19], [6.91, 9.37, 4.39], [2.09, 9.44, 2.69], [3.19, 0.04, 1.09], [2.67, 0.0, 5.86], [1.86, 8.55, 5.07], [8.11, 6.66, 3.88], [3.32, 10.54, 9.2], [6.63, 4.71, 4.37], [4.83, 1.51, 5.72], [7.44, 1.35, 5.57], [10.52, 8.81, 8.92], [2.42, 6.95, 2.83], [0.32, 10.04, 6.57], [7.71, 0.77, 10.26], [4.7, 8.27, 5.55], [4.39, 5.04, 2.49], [7.29, 5.44, 8.15], [7.11, 0.51, 2.39], [4.54, 7.35, 0.31], [8.01, 2.33, 1.09], [5.96, 2.56, 2.41], [2.09, 4.44, 10.89], [9.01, 4.22, 7.22], [9.78, 0.31, 8.37], [9.92, 4.17, 2.2], [5.23, 1.21, 10.43], [0.66, 3.68, 7.41], [4.64, 8.95, 2.07], [8.99, 6.62, 6.98], [2.72, 2.04, 4.17], [2.6, 2.2, 10.32], [0.28, 2.55, 3.41], [2.39, 8.98, 7.68], [0.41, 6.58, 4.34], [8.52, 4.86, 10.47], [9.42, 6.86, 1.45], [8.62, 9.16, 2.33], [9.83, 1.78, 10.3], [1.75, 8.96, 10.01], [5.98, 10.3, 6.66], [10.55, 4.6, 5.19], [6.37, 1.49, 7.97], [8.89, 9.06, 6.96], [6.55, 7.81, 1.59]], "Si": [[10.28, 3.57, 6.46], [1.86, 9.61, 6.29], [10.13, 9.79, 7.69], [3.57, 10.09, 2.41], [8.6, 10.83, 2.52], [6.5, 1.63, 9.58], [8.87, 1.55, 4.87], [3.2, 5.63, 3.38], [7.14, 4.75, 9.6], [1.43, 8.03, 3.6], [6.16, 0.96, 6.48], [1.85, 2.96, 3.18], [9.97, 8.34, 1.68], [3.59, 0.88, 4.88], [6.17, 9.0, 5.77]], "Zn": [[9.84, 5.92, 3.23], [1.39, 10.21, 0.87], [7.65, 6.48, 0.74]]}}, "density": {"method": "The volume that VASP's r²SCAN+rVV10 gave after the learned potential's quench.", "known_error": "It was 4% from the measured density (root mean square) in 45 oxide glasses and dense films.", "g_per_cm3": 2.42}, "thermal_conductivity": {"method": "Calculated by the harmonic theory of Allen and Feldman, in r²SCAN+rVV10 without spin, by our plane-wave PAW DFT code. That relaxed the cell's atoms again at its volume, to 0.003 eV/Å, and found its force constants by perturbation theory, at 500 eV and Γ. They were interpolated to 4×4×4 wavevectors, with the long-ranged forces of the Born charges. A mode's diffusivity sums its couplings to the others by the heat flux, and we gave that sum's delta function a Gaussian's standard deviation of 1.7 meV, which is four spacings of the lower half of the modes. The modes have Bose–Einstein statistics, and the structure is frozen at every temperature. Anharmonicity, the long free paths of sound waves, any electrons' heat and a film's interfaces are left out.", "known_error": "It usually reads low, and it failed its check on films. For about 55 bulk oxide glasses at room temperature, it gave a median 0.8 of the measured value, and 0.65 to 1.1 for eight in ten. About a quarter of those were measured as diffusivities, which we multiplied by our own heat capacities. For 19 oxide and nitride films the median was 0.8 too, but that range was 0.5 to 1.6, and it predicted the changes between one laboratory's films no better than assuming none. In–Zn and In–Ga–Zn oxides read 0.45 to 0.75, and no oxide of Hf or Zr could be checked. Other temperatures are nearly unchecked, and the cold values can be much lower still, as Si₃N₄'s was at 100 K.", "at_300_k_w_per_m_k": 0.797, "along_x_y_and_z_at_300_k_w_per_m_k": [0.758, 0.785, 0.848], "by_temperature_w_per_m_k": {"100 K": 0.387, "150 K": 0.539, "200 K": 0.65, "250 K": 0.733, "300 K": 0.797, "400 K": 0.887, "500 K": 0.945, "600 K": 0.985}}, "dielectric_response": {"method": "Perturbation theory in r²SCAN+rVV10 by our DFT code, on a shifted 2×2×2 mesh, with the ions' part from the harmonic modes at Γ. One soft mode can dominate that part in a cell.", "known_error": "These weren't themselves checked against measurements. In 356 oxide cells both constants were a median 2% above those of a method in VASP, whose static constant erred by about 25% against measured oxides. That one was 1.6 to 1.8 times too high for five of nine films with much La or Zr, and only 0.4 to 0.6 of the four highest measured constants, those of Nb₂O₅, SrTa₂O₆, LaLuO₃ and a bismuth borate.", "electronic_dielectric_constant": 2.31, "static_dielectric_constant": 4.69, "mean_born_charges_e": {"Al": 2.63, "B": 2.22, "O": -1.62, "Si": 3.31, "Zn": 2.01}}, "run_times": ["r²SCAN+rVV10 relaxation, perturbation theory with a field and Allen–Feldman sums in our DFT code (101 atoms): 360 s on 16 vCPUs (AMD EPYC)."]}